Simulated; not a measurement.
{"formula": "Hf2Fe2Ir2ZnAl", "space_group": "P-4m2", "property": "Mössbauer parameters", "of": {"nucleus": "193Ir"}, "method": {"name": "r²SCAN", "program": "dft", "known_error": "These runs use the DFT code's usual PAW data, as the ground state did."}, "notes": ["The hyperfine field rests on the calculated magnetic order, leaves out its orbital and dipolar parts, which can be as large, and isn't given as a value. It has hardly been tested at this nucleus, and may be several times off.", "Spin–orbit coupling is left out, which can move the gradients at and beside Hf and Ir. In our tests it moved some heavy elements' by next to nothing, and Bi's in Bi₂Se₃ by over half.", "The gradients are those of the magnetic state, whose order, uneven filling of the orbitals or slight distortion can give a site a gradient or an asymmetry that the structure's symmetry forbids.", "The remaining notes are on the crystal's structure and ground state.", "r²SCAN puts the magnetic metals Cr, Fe and Co too low in energy beside many of their compounds, so one that has been made can seem unstable, most of all where that element is among its competing phases.", "r²SCAN can give a metal moments that are too large, or that the real one lacks, and can choose the wrong order."], "structure": {"cell": {"a": 4.471, "c": 6.041}, "sites": [["Hf", "1a", 0, 0, 0], ["Hf", "1c", 0.5, 0.5, 0.5], ["Fe", "2g", 0, 0.5, 0.251], ["Ir", "2g", 0, 0.5, 0.7409], ["Zn", "1b", 0.5, 0.5, 0], ["Al", "1d", 0, 0, 0.5]], "relaxed_in": "r²SCAN", "starting_structure": "a calculated one from the Open Quantum Materials Database"}, "values": {"sites": {"Ir": {"isomer_shift_mm_per_s": 1.03, "quadrupole_splitting_mm_per_s": 0.51, "Vzz_1e21_V_per_m2": 3.25, "asymmetry": 0.38, "Vzz_axis": "at right angles to c", "contact_hyperfine_field_T": null}}}, "ground_state": {"method": "r²SCAN", "program": "dft", "energy_above_hull_meV_per_atom": 146, "magnetic_order": "antiferromagnetic"}, "notes_on_the_results": {"notes": ["The parameters are for atoms at rest. Velocities are for the γ ray of 73 keV. The splitting has the sign of eQVzz, for the ground level's tabulated quadrupole moment Q of +751 mb (Stone, IAEA, INDC(NDS)-0833, 2021).", "At Ir, a coarser mesh of k-points changes the quadrupole splitting by 0.06 mm/s.", "At Ir the calculation gives a contact hyperfine field of size 49.3 T.", "By Löwdin's projections in the DFT code, Ir's d orbitals hold 8.10 electrons, and dxy + dx²−y² − (dxz + dyz)/2 − dz² is −0.02, with z along the axis of Vzz. These counts move charge from anions to cations, so they compare only between sites with like neighbours, and to about 0.03 electron. A positive imbalance makes Vzz more positive, but uneven p orbitals, which aren't counted, often outweigh it.", "The isomer shift is against Ir metal, from the density at the nucleus by a straight line that is fitted to the measured shifts of 7 sites. So few sites make the known error itself unsure, and five of them are complex ions, which we calculated in salts of our own choice."]}, "run_times": {"this_property": ["r²SCAN single point with electric field gradients (16 atoms, 768 k-points, spin-polarised): 1.9 min on 16 vCPUs (Intel Xeon).", "r²SCAN single point with electric field gradients on a coarser k-mesh as a check (16 atoms, 384 k-points, spin-polarised): 4.2 min on 4 vCPUs (Intel Xeon).", "r²SCAN single point (16 atoms, 384 k-points, spin-polarised): 86 s on 16 vCPUs (Intel Xeon).", "Together these used 70 vCPU-minutes."]}}